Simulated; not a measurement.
{"formula": "SrCaCuSi3", "space_group": "Fmmm", "property": "surface energy and work function", "of": {"face": "(0 0 1)", "termination": "half a plane of Sr, with 2 Si at 1.20 Å beneath it as cut"}, "method": {"name": "r²SCAN on a slab", "program": "dft", "known_error": "In our r²SCAN tests, work functions were 0.2 eV too low on average and up to 0.7 (37 faces of 16 crystals), and five elements' mean surface energies within 21% of measurement; compounds' are untested."}, "notes": ["The surface stress is rough: in our test on one face of a metal, it went from 0.8 to 1.9 N/m with the mesh and the thickness.", "The cut leaves half of one plane on each side, and a face that ends in a whole plane can have very different values.", "The cut breaks 27.2 Sr–Si (3.26 to 3.27 Å), 5.4 Si–Si (2.39 Å) and 5.4 Sr–Cu (3.27 Å) bonds per nm², for the two new faces together.", "The slab is bare and stoichiometric. A learned potential (PET-OMat) chose its cut and starting positions, from which r²SCAN relaxed it. A reconstruction may have been missed, and no other thickness was tried."], "caution": "Some of these results are doubtful; see the notes after them.", "structure": {"cell": {"a": 8.13, "b": 9.037, "c": 14.002}, "sites": [["Sr", "8h", 0, 0.2467, 0], ["Ca", "8f", 0.25, 0.25, 0.25], ["Cu", "8i", 0, 0, 0.3329], ["Si", "8i", 0, 0, 0.17], ["Si", "16n", 0.2474, 0, 0.4147]], "relaxed_in": "r²SCAN", "starting_structure": "a calculated one from the Open Quantum Materials Database", "slab": {"atoms": 48, "thickness_A": 14.0, "surface_cell": {"a": 8.13, "b": 9.04, "gamma": 90.0}}}, "values": {"surface_energy_J_per_m2": 1.36, "work_function_eV": 2.61, "tensile_surface_stress_averaged_over_directions_N_per_m": 0.5, "outer_atoms_move_out_from_slab_middle_A": {"Sr": 0.01}}, "ground_state": {"method": "r²SCAN", "program": "dft", "energy_above_hull_meV_per_atom": 4, "magnetic_order": "none"}, "notes_on_the_results": {"notes": ["Those differ slightly, which adds to the error of any difference between the runs, and can by itself fail a check.", "Another cut of this face gives 1.43 J/m², as the mean of its two sides."]}, "run_times": {"this_property": ["The learned potential PET-OMat, first guess at the structure, which DFT may not use (12 atoms): 8 s on 4 vCPUs (AMD EPYC).", "The learned potential PET-OMat, screening and relaxations of candidate slabs, 3 runs (at most 112 atoms): from 30 s (1 face) to 2.8 min (13 faces) on 16 vCPUs, summing to 4.3 min.", "r²SCAN relaxation in a fixed cell, 6 runs (cell with vacuum): from 29 s (24 atoms, 30 k-points, 6 steps) to 77 s (24 atoms, 30 k-points, 7 steps) on 16 vCPUs, summing to 4.4 min.", "r²SCAN single point, 9 runs: from 19 s (24 atoms, 63 k-points, cell with vacuum) to 85 s (24 atoms, 420 k-points) on 16 vCPUs, summing to 7.6 min.", "r²SCAN single point (36 atoms, 49 k-points, cell with vacuum): 2.4 min on 16 vCPUs (Intel Xeon).", "Together these used 5.0 vCPU-hours.", "These runs were for 6 cuts of its faces together."]}}